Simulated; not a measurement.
{"material": "P6₃/mmc VP(10-10) on Im-3m Cr(100)", "family": "joints between two conductors", "design": {"substrate": "Cr", "film": "VP", "fit": 1}, "method": "Our DFT code. r²SCAN+rVV10 with PAW at 480 eV and a dipole correction, on two stoichiometric slabs that meet at one interface, in vacuum. Each slab is about 12 Å thick. The learned potential PET-MAD, with D3, thins the strained film, relaxes each slab's far face, and searches the placings of a few stored endings. It moves a magnetic metal, and some other magnets, only as a whole, and those thin as a usual metal does. For up to three pairs of endings, DFT then relaxes up to 6 Å on each side of the interface, with the rest of the film rigid, and the same atoms of each slab alone. The values are those of the pair with the highest work of separation less the cost of its two cuts, which is the potential's less what the bare slabs gain in DFT. The crystals were relaxed once beforehand in VASP's r²SCAN+rVV10, and PET-MAD ranked their faces.", "check_against_measurements": {"summary": "The works were compared with published values for 30 pairs. The 6 pairs of solid elements, whose values rest on estimated surface energies, were 0.27 J/m² off (root mean square), but the 24 of a metal on a carbide, nitride or boride, mostly measured as liquid drops and then raised by 28% (the median by which the solid metals' calculated surface energies exceed their liquids' measured surface tensions), were 1.3 J/m² too high on average, and their differences hardly beat predicting none (1.15 against 1.26 J/m²). The work functions of 41 faces, nearly all of elements, were 0.31 eV off, and 0.11 eV too low on average. Works between other compounds, and the distance, are unchecked. About a fifth of the library was added after this comparison: most of its magnets, ordered alloys and semimetals, every crystal of over 24 atoms, and those with Pr, Nd or a noble gas.", "properties": {"work of separation": {"bar": "missed, with an error in a change of 1.18 J/m², against a bar of 0.45 and 1.44 for predicting no change", "least_change_taken_as_resolved": "1.45 J/m²"}, "contact potential": {"bar": "missed, with an error in a change of 0.41 eV, against a bar of 0.30 and 0.82 for predicting no change", "least_change_taken_as_resolved": "0.45 eV"}}}, "no_result": "The electrons did not reach self-consistency.", "run_times": ["structure search with the learned potential PET-MAD and D3 (152 atoms): 272 s on 16 vCPUs (AMD EPYC).", "r²SCAN+rVV10 relaxation of a slab in our DFT code, with no result: 11,717 s on 16 vCPUs (AMD EPYC).", "r²SCAN+rVV10 relaxation of a slab in our DFT code, 2 runs (72 to 80 atoms): 72 to 108 s each on 16 vCPUs (AMD EPYC, Intel Xeon).", "r²SCAN+rVV10 single point of a slab in our DFT code, 2 runs (72 to 80 atoms): 80 to 289 s each on 16 vCPUs (AMD EPYC, Intel Xeon)."]}